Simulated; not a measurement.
{"series": "Ions by the loss of Cp from RuCpCl(CO)ₙ, in the gas", "what_changes": "the number of CO ligands, n", "about": "These values are gathered from the members' own records, and the series may have further members that aren't given here. A pair of members is compared in the methods that have both. The methods disagree on it if two put it in opposite orders, each by more than any stated margin, and it's otherwise too close to tell if one is within that margin. Signs are counted likewise. A percentage is null where the mean size is within the margin. Agreement between methods doesn't show that they're right.", "quantities": [{"quantity": "the threshold at 0 K of dissociative attachment, with the electron on what is lost, in eV", "methods_and_checks": ["A threshold is the least energy that an electron has to bring for the parts at rest, with no barrier or resonance calculated, and a negative one means that the step gives out energy. Single points in PySCF, in a triple-zeta basis with diffuse functions (quadruple zeta for CCSD(T)), on ωB97X-D3(BJ) structures, with a shared spin–orbit shift and, unless the value is vertical, zero-point energy. A member may never have been made. Each ion has the lowest form that any start reached. Other isomers weren't searched for, and may lie lower. Thresholds of attachment aren't checked against measurements."], "members": [{"member": "e⁻ + RuCpCl → RuCl + Cp⁻", "note": "ωB97M-V is 0.59 eV from CCSD(T) for this value, so the main value is unsure. CCSD(T) is unsure, since its triples move it by 0.66 eV for this value.", "ωB97M-V": 2.45, "PBE0-D3(BJ)": 2.54, "r²SCAN-D4": 2.76, "B2GP-PLYP-D3(BJ)": 2.93, "CCSD(T)": 3.03}, {"member": "e⁻ + RuCpCl(CO) → RuCl(CO) + Cp⁻", "note": "The doublet of RuCl(CO) lies too close to its quartet to be sure of its spin.", "ωB97M-V": 2.26, "PBE0-D3(BJ)": 2.18, "r²SCAN-D4": 2.33, "B2GP-PLYP-D3(BJ)": 2.61}, {"member": "e⁻ + RuCpCl(CO)2 → RuCl(CO)2 + Cp⁻", "ωB97M-V": 1.72, "PBE0-D3(BJ)": 1.59, "r²SCAN-D4": 1.54, "B2GP-PLYP-D3(BJ)": 1.93}], "agreement": {"margin": 0.05, "all methods": {"on_each_member's_sign": {"agree": 3, "disagree": 0}, "on_each_pair's_order": {"agree": 3, "disagree": 0}}, "PBE0-D3(BJ) against ωB97M-V": {"on_each_member's_sign": {"agree": 3, "disagree": 0}, "on_each_pair's_order": {"agree": 3, "disagree": 0}, "mean_difference": -0.04, "mean_absolute_difference_as_percent_of_the_mean_size": 4.7, "mean_absolute_difference_in_changes_between_members_as_percent_of_their_mean_size": 30.1}, "r²SCAN-D4 against ωB97M-V": {"on_each_member's_sign": {"agree": 3, "disagree": 0}, "on_each_pair's_order": {"agree": 3, "disagree": 0}, "mean_difference": 0.0667, "mean_absolute_difference_as_percent_of_the_mean_size": 8.7, "mean_absolute_difference_in_changes_between_members_as_percent_of_their_mean_size": 67.1}, "B2GP-PLYP-D3(BJ) against ωB97M-V": {"on_each_member's_sign": {"agree": 3, "disagree": 0}, "on_each_pair's_order": {"agree": 3, "disagree": 0}, "mean_difference": 0.347, "mean_absolute_difference_as_percent_of_the_mean_size": 16.2, "mean_absolute_difference_in_changes_between_members_as_percent_of_their_mean_size": 37.0}}}, {"quantity": "the threshold at 0 K of dissociative ionisation, in eV", "methods_and_checks": ["A threshold is the least energy that an electron has to bring for the parts at rest, with no barrier or resonance calculated, and a negative one means that the step gives out energy. Single points in PySCF, in a triple-zeta basis with diffuse functions (quadruple zeta for CCSD(T)), on ωB97X-D3(BJ) structures, with a shared spin–orbit shift and, unless the value is vertical, zero-point energy. A member may never have been made. Each ion has the lowest form that any start reached. Other isomers weren't searched for, and may lie lower. The check that follows covers only the members that are marked as within it. On 16 measured thresholds of dissociative ionisation (of halomethanes, three hydrides and three carbonyls), ωB97M-V is off by a mean of 0.25 eV (2.1%), which passes the limit of 3% that was set beforehand, as do its trends."], "members": [{"member": "e⁻ + RuCpCl → RuCl⁺ + Cp + 2 e⁻", "note": "ωB97M-V is 0.43 eV from CCSD(T) for this value, so the main value is unsure. CCSD(T) is unsure, since its triples move it by 0.75 eV for this value.", "ωB97M-V": 12.53, "PBE0-D3(BJ)": 12.42, "r²SCAN-D4": 12.5, "B2GP-PLYP-D3(BJ)": 12.95, "CCSD(T)": 12.96}, {"member": "e⁻ + RuCpCl(CO) → RuCl(CO)⁺ + Cp + 2 e⁻", "ωB97M-V": 12.48, "PBE0-D3(BJ)": 12.47, "r²SCAN-D4": 12.53, "B2GP-PLYP-D3(BJ)": 13.06}], "agreement": {"margin": 0.05, "all methods": {"on_each_member's_sign": {"agree": 2, "disagree": 0}, "on_each_pair's_order": {"agree": 0, "disagree": 0, "too_close_to_tell": 1}}, "PBE0-D3(BJ) against ωB97M-V": {"on_each_member's_sign": {"agree": 2, "disagree": 0}, "on_each_pair's_order": {"agree": 0, "disagree": 0, "too_close_to_tell": 1}, "mean_difference": -0.06, "mean_absolute_difference_as_percent_of_the_mean_size": 0.5, "mean_absolute_difference_in_changes_between_members_as_percent_of_their_mean_size": null}, "r²SCAN-D4 against ωB97M-V": {"on_each_member's_sign": {"agree": 2, "disagree": 0}, "on_each_pair's_order": {"agree": 0, "disagree": 0, "too_close_to_tell": 1}, "mean_difference": 0.01, "mean_absolute_difference_as_percent_of_the_mean_size": 0.3, "mean_absolute_difference_in_changes_between_members_as_percent_of_their_mean_size": null}, "B2GP-PLYP-D3(BJ) against ωB97M-V": {"on_each_member's_sign": {"agree": 2, "disagree": 0}, "on_each_pair's_order": {"agree": 0, "disagree": 0, "too_close_to_tell": 1}, "mean_difference": 0.5, "mean_absolute_difference_as_percent_of_the_mean_size": 4.0, "mean_absolute_difference_in_changes_between_members_as_percent_of_their_mean_size": null}}}, {"quantity": "the threshold at 0 K of dissociative attachment, with the electron on what remains, in eV", "methods_and_checks": ["A threshold is the least energy that an electron has to bring for the parts at rest, with no barrier or resonance calculated, and a negative one means that the step gives out energy. Single points in PySCF, in a triple-zeta basis with diffuse functions (quadruple zeta for CCSD(T)), on ωB97X-D3(BJ) structures, with a shared spin–orbit shift and, unless the value is vertical, zero-point energy. A member may never have been made. Each ion has the lowest form that any start reached. Other isomers weren't searched for, and may lie lower. Thresholds of attachment aren't checked against measurements."], "members": [{"member": "e⁻ + RuCpCl → RuCl⁻ + Cp", "note": "CCSD(T) is unsure, since its triples move it by 0.71 eV for this value.", "ωB97M-V": 2.99, "PBE0-D3(BJ)": 2.95, "r²SCAN-D4": 2.94, "B2GP-PLYP-D3(BJ)": 3.37, "CCSD(T)": 3.27}, {"member": "e⁻ + RuCpCl(CO) → RuCl(CO)⁻ + Cp", "ωB97M-V": 1.61, "PBE0-D3(BJ)": 1.47, "r²SCAN-D4": 1.44, "B2GP-PLYP-D3(BJ)": 1.75}], "agreement": {"margin": 0.05, "all methods": {"on_each_member's_sign": {"agree": 2, "disagree": 0}, "on_each_pair's_order": {"agree": 1, "disagree": 0}}, "PBE0-D3(BJ) against ωB97M-V": {"on_each_member's_sign": {"agree": 2, "disagree": 0}, "on_each_pair's_order": {"agree": 1, "disagree": 0}, "mean_difference": -0.09, "mean_absolute_difference_as_percent_of_the_mean_size": 3.9, "mean_absolute_difference_in_changes_between_members_as_percent_of_their_mean_size": 7.2}, "r²SCAN-D4 against ωB97M-V": {"on_each_member's_sign": {"agree": 2, "disagree": 0}, "on_each_pair's_order": {"agree": 1, "disagree": 0}, "mean_difference": -0.11, "mean_absolute_difference_as_percent_of_the_mean_size": 4.8, "mean_absolute_difference_in_changes_between_members_as_percent_of_their_mean_size": 8.7}, "B2GP-PLYP-D3(BJ) against ωB97M-V": {"on_each_member's_sign": {"agree": 2, "disagree": 0}, "on_each_pair's_order": {"agree": 1, "disagree": 0}, "mean_difference": 0.26, "mean_absolute_difference_as_percent_of_the_mean_size": 11.3, "mean_absolute_difference_in_changes_between_members_as_percent_of_their_mean_size": 17.4}}}]}